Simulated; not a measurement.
{"formula": "Ca5Au2Ga2", "space_group": "Cmce", "property": "electric field gradients and quadrupole couplings", "method": {"name": "r²SCAN", "program": "dft", "known_error": "These runs use's own PAW data, which differ from the ground state's."}, "notes": ["The gradients are for atoms at rest. Vzz is the tensor's principal value of largest size. A coupling is the size of eQVzz/h, for the isotope's tabulated quadrupole moment Q (Stone, IAEA, INDC(NDS)-0833, 2021). A site's number counts its element's sites in the structure's order.", "Spin–orbit coupling is left out, which can move the gradients at and beside Au. In our tests it moved some heavy elements' by next to nothing, and Bi's in Bi₂Se₃ by over half."], "caution": "Some of these results are doubtful; see the notes after them.", "values": {"sites": {"Ca1": {"Vzz_1e21_V_per_m2": -0.62, "asymmetry": 0.23, "isotope": "43Ca", "quadrupole_coupling_size_MHz": 0.607, "highest_NQR_line_MHz": 0.129}, "Ca2": {"Vzz_1e21_V_per_m2": 0.73, "asymmetry": 0.47, "isotope": "43Ca", "quadrupole_coupling_size_MHz": 0.722, "highest_NQR_line_MHz": 0.151}, "Au": {"Vzz_1e21_V_per_m2": -2.98, "asymmetry": 0.69, "Vzz_axis": "at 54° to its shortest bond (to Ca)", "isotope": "197Au", "quadrupole_coupling_size_MHz": 39.4, "highest_NQR_line_MHz": 21.2}, "Ga": {"Vzz_1e21_V_per_m2": -5.84, "asymmetry": 0.22, "isotope": "69Ga", "quadrupole_coupling_size_MHz": 24.2, "highest_NQR_line_MHz": 12.2}}}, "structure": {"cell": {"a": 15.504, "b": 7.823, "c": 8.031}, "sites": [["Ca", "4a", 0, 0, 0], ["Ca", "16g", 0.1402, 0.1741, 0.3304], ["Au", "8d", 0.2007, 0, 0], ["Ga", "8f", 0, 0.1106, 0.6145]], "relaxed_in": "r²SCAN", "starting_structure": "a calculated one from the Alexandria database"}, "ground_state": {"method": "r²SCAN", "program": "dft", "energy_above_hull_meV_per_atom": 61, "magnetic_order": "none"}, "notes_on_the_results": {"notes": ["At Au, a coarser mesh of k-points changes the gradient by 9%.", "By Löwdin's projections in the DFT code, Au's d orbitals hold 9.72 electrons, and dxy + dx²−y² − (dxz + dyz)/2 − dz² is −0.01, with z along the axis of Vzz. These counts move charge from anions to cations, so they compare only between sites with like neighbours, and to about 0.03 electron. A positive imbalance makes Vzz more positive, but uneven p orbitals, which aren't counted, often outweigh it.", "The gradient at Au is less sure than the known error says. Those of linear gold(I) were 11 to 38% too small, and those of square-planar gold(III) up to 1.9 mm/s off, most of all where the measured one is near zero.", "At Ca1, Ca2 and Ga, a coarser mesh of k-points may change the gradient by up to a quarter, or by 0.04 × 10²¹ V/m² where it is small."]}, "run_times": {"this_property": ["r²SCAN single point with electric field gradients (18 atoms, 384 k-points): 3.3 min on 4 vCPUs (Intel Xeon).", "r²SCAN single point with electric field gradients on a coarser k-mesh as a check (18 atoms, 200 k-points): 56 s on 4 vCPUs (Intel Xeon).", "r²SCAN single point (18 atoms, 200 k-points): 17 s on 16 vCPUs (AMD EPYC).", "Together these used 21 vCPU-minutes."]}}